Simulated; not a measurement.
{"formula": "Ca2In3Sn4", "space_group": "C2/m", "property": "relaxed structure and formation energy", "method": {"name": "r²SCAN", "program": "dft", "known_error": "On alloys and other crystals with few anions or none in our tests, it missed measured formation enthalpies by 0.05 eV per atom and volumes by 1.5% on average. Its competing phases and elements may have used any of our builds. Put on one zero, their energies agreed within 0.13 meV per atom in nine of ten, but about one magnetic run in fifty ended in another state."}, "notes": ["A learned potential took the relaxation's first steps, and DFT finished it. No distortion of lower symmetry was looked for, except any that an order of spins or orbitals brings, so the crystal may be unstable against one.", "The values with spin–orbit coupling rest on a further run, with no atom moved. All the others leave it out.", "The hull is built from a list of measured and predicted phases of these elements, in the same method. Most of those were relaxed by a learned potential and then loosely by DFT, which in a few left the potential's cell as it was.", "The states at the Fermi level are averaged over about 0.1 eV.", "A label such as In1 counts that element's sites, in the structure's order.", "The formation energy is relative to fcc Ca, tetragonal In and grey Sn.", "Our list of phases has no other structure of this formula, so none was compared.", "r²SCAN puts grey tin, the reference for Sn, about 0.1 eV per atom too far below white tin, the metal (against the real difference in Mehl et al., arXiv:2010.07168). So a metal's formation energy can be about 0.1 eV too high for each Sn atom, as our fit to measured intermetallics also finds, with a wide scatter. That changes its energy above the hull only where elemental Sn is a competing phase."], "values": {"formation_energy_eV_per_atom": -0.303, "energy_above_hull_meV_per_atom": 85, "cohesive_energy_eV_per_atom": 3.02, "band_gap_eV": 0.0, "states_at_fermi_level_per_eV_per_atom": 0.37, "unenhanced_sommerfeld_coefficient_mJ_per_K2_per_mol_of_atoms": 0.86, "density_g_per_cm3": 6.14, "volume_Å3_per_atom": 27.01, "magnetic_order": "none", "formation_energy_with_spin_orbit_eV_per_atom": -0.303, "band_gap_with_spin_orbit_eV": 0.0, "states_at_fermi_level_with_spin_orbit_per_eV_per_atom": 0.37, "dimensions_of_bonding": 3, "is_polar": false, "nearest_neighbours_Å": {"In–Sn": 3.13, "Sn–Sn": 3.15, "Ca–In": 3.3}, "neighbours": {"Ca": "5 In (2 at 3.30, 1 at 3.36 and 2 at 3.50 Å) and 7 Sn at 3.30 to 3.56 Å [cuboctahedron]", "In1": "4 Ca at 3.30 Å and 8 Sn (4 at 3.32, 2 at 3.39 and 2 at 3.48 Å) [cuboctahedron]", "In2": "5 Sn (2 at 3.13, 2 at 3.49 and 1 at 3.54 Å), 3 In (1 at 3.29 and 2 at 3.38 Å) and 3 Ca (1 at 3.36 and 2 at 3.50 Å)", "Sn1": "5 In (2 at 3.13, 1 at 3.39 and 2 at 3.49 Å), 2 Sn at 3.15 Å and 3 Ca (2 at 3.30 and 1 at 3.37 Å)", "Sn2": "4 Sn (2 at 3.15 and 2 at 3.26 Å), 4 In (2 at 3.32, 1 at 3.48 and 1 at 3.54 Å) and 4 Ca (2 at 3.34, 1 at 3.52 and 1 at 3.56 Å)"}, "lowest_mixture_of_other_formulas": [{"formula": "CaIn2", "space_group": "P6_3/mmc", "share_of_atoms": 0.5, "formation_energy_eV_per_atom": -0.594, "structure_is_from": "the Materials Project"}, {"formula": "Sn", "share_of_atoms": 0.333}, {"formula": "CaSn2", "space_group": "R-3m", "share_of_atoms": 0.167, "formation_energy_eV_per_atom": -0.548, "structure_is_by_analogy": true}], "energy_above_that_mixture_meV_per_atom": 85}, "structure": {"cell": {"a": 11.138, "b": 4.348, "c": 10.446, "beta": 106.03}, "sites": [["Ca", "4i", 0.3471, 0, 0.7756], ["In", "2a", 0, 0, 0], ["In", "4i", 0.3465, 0, 0.4536], ["Sn", "4i", 0.0326, 0, 0.6867], ["Sn", "4i", 0.3249, 0, 0.109]], "relaxed_in": "r²SCAN", "before_relaxation": {"source": "a calculated one from the Alexandria database", "space_group": "C2/m", "cell": {"a": 11.054, "b": 4.435, "c": 10.436, "beta": 106.27}, "sites": [["Ca", "4i", 0.3473, 0, 0.7775], ["In", "2a", 0, 0, 0], ["In", "4i", 0.3403, 0, 0.4509], ["Sn", "4i", 0.0265, 0, 0.6789], ["Sn", "4i", 0.3252, 0, 0.1117]]}}, "notes_on_the_results": {"notes": ["No moments survive from a start with parallel spins."]}, "run_times": {"relaxation_and_ground_state": ["The learned potential PET-MAD, first guess at the structure, which DFT may not use (9 atoms): 12 s on 4 vCPUs (AMD EPYC).", "r²SCAN single point, 3 runs (9 atoms): from 11 s (128 k-points, light settings) to 18 s (48 k-points, spin-polarised) on 4 vCPUs (AMD EPYC), summing to 45 s.", "r²SCAN single point (9 atoms, 384 k-points): 11 s on 16 vCPUs (AMD EPYC).", "r²SCAN relaxation, 2 runs (9 atoms): 14 s (180 k-points, 6 steps) and 23 s (384 k-points, 5 steps) on 16 vCPUs (AMD EPYC).", "r²SCAN single point with band energies (9 atoms, 180 k-points, bands at 282 k-points): 13 s on 16 vCPUs (AMD EPYC).", "r²SCAN single point with density of states (9 atoms, 98 k-points, 784-point k-mesh for the density of states): 9 s on 16 vCPUs (AMD EPYC).", "r²SCAN+SOC single point with density of states (9 atoms, 98 k-points, 784-point k-mesh for the density of states): 47 s on 16 vCPUs (AMD EPYC).", "Together these used 35 vCPU-minutes."]}}